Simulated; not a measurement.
{"formula": "LaNbO4", "space_group": "Cmc2_1", "property": "dielectric response", "method": {"name": "r²SCAN perturbation theory, at 0 K", "program": "dft", "known_error": "In our tests against measurements, in r²SCAN, electronic permittivities over 5, in transition metals' compounds, were typically 16% too high (12 crystals)."}, "notes": ["The indices and the reflectance, at normal incidence, hold well below the gap and above the vibrations, and the polarisability is by Clausius and Mossotti's relation. A single permittivity is a mean over directions, and the single index and the reflectance follow from the mean electronic permittivity. The principal indices are listed lowest first, and the birefringence is their spread.", "Tensors have x along a and y in the plane of a and b, and a Born tensor is that of the atom at its site's listed position, with a row for each direction of the field. An element's sites are numbered in the structure's order.", "The listed frequencies are harmonic, at Γ and transverse, with each degenerate set given once. Stability away from Γ wasn't calculated.", "The remaining notes are on the crystal's structure and ground state.", "In a wide-gap oxide of Ti, V, Nb, Ta, Mo or W, the gap in r²SCAN is typically 0 to 15% below the measured edge of absorption, by our tests."], "caution": "Some of these results are doubtful; see the notes after them.", "structure": {"cell": {"a": 3.947, "b": 14.639, "c": 5.682}, "sites": [["La", "4a", 0, 0.1702, 0], ["Nb", "4a", 0, 0.4148, 0.0497], ["O", "4a", 0, 0.0861, 0.5923], ["O", "4a", 0, 0.2998, 0.2585], ["O", "4a", 0, 0.3377, 0.7868], ["O", "4a", 0, 0.4682, 0.4037]], "relaxed_in": "r²SCAN", "starting_structure": "a calculated one from the Alexandria database"}, "values": {"static_permittivity": null, "electronic_permittivity": 5.01, "ionic_permittivity": null, "refractive_index": 2.24, "principal_refractive_indices": [2.202, 2.213, 2.296], "birefringence": 0.094, "reflectance_below_the_gap": 0.146, "electronic_polarisability_Å3_per_formula_unit": 11.2, "static_permittivity_tensor": null, "electronic_permittivity_tensor": [[5.27, 0, 0], [0, 4.9, 0], [0, 0, 4.85]], "born_charges_e": [{"site": "La", "mean": 4.42, "tensor": [[4.45, 0, 0], [0, 4.25, 0.59], [0, 0.44, 4.57]]}, {"site": "Nb", "mean": 7.14, "tensor": [[8.19, 0, 0], [0, 6.88, 0.46], [0, -0.59, 6.33]]}, {"site": "O1", "mean": -3.12, "tensor": [[-6.32, 0, 0], [0, -1.29, -0.13], [0, -0.34, -1.74]]}, {"site": "O2", "mean": -2.99, "tensor": [[-2.6, 0, 0], [0, -3.46, 0.13], [0, 0.28, -2.9]]}, {"site": "O3", "mean": -2.6, "tensor": [[-2.0, 0, 0], [0, -2.54, -1.15], [0, -1.13, -3.27]]}, {"site": "O4", "mean": -2.85, "tensor": [[-1.72, 0, 0], [0, -3.84, -1.64], [0, -1.66, -2.99]]}], "infrared_active_frequencies_cm-1": [44, 80, 93, 130, 138, 141, 164, 174, 238, 256, 266, 275, 293, 296, 344, 363, 379, 385, 414, 417, 469, 503, 538, 645, 670, 737, 803], "permittivity_that_each_adds": null, "other_optical_frequencies_cm-1": [13, 109, 225, 313, 329, 524], "highest_polar_longitudinal_frequency_cm-1": 838}, "measured": ["Measured on LaNbO4 (monoclinic fergusonite, C2/c): highest zone-centre phonon 803.4 cm⁻¹ (powder, 300 K, Raman spectroscopy).", "Measured on LaNbO4 (C2/c): highest zone-centre phonon 803 cm⁻¹ (at room temperature, by Raman spectroscopy, on a polycrystal).", "Measured on LaNbO4 (C2/c): refractive index 2.2 (at 589 nm, greatest principal value).", "Measured on LaNbO4 (C2/c): refractive index 2.105 (at 589 nm, middle principal value).", "Measured on LaNbO4 (fergusonite, C2/c): refractive index 2.094 (single crystal, middle principal value)."], "ground_state": {"method": "r²SCAN", "program": "dft", "energy_above_hull_meV_per_atom": 33, "magnetic_order": "none"}, "notes_on_the_results": {"notes": ["The static permittivity is too unsure to count as a result. It rests on a polar vibration so soft, at 44 cm⁻¹, that a small error in the forces would change it by more than a fifth. As calculated, the static permittivity would be 621 along a, 57.1 along b and 26.5 along c, with a mean of 235. The polar vibrations' mean frequency, weighted by what each adds and taken over inverse squares, is only roughly 47 cm⁻¹.", "The lowest optical vibration's kinetic energy is 90% Nb, and the highest one's 97% O.", "The lowest vibration at Γ, at 13 cm⁻¹, is too near zero to tell whether the crystal would distort.", "The stiffness against its softest strain is too small, or too uncertain, to tell whether the structure is mechanically stable.", "The remaining notes are on the crystal's structure and ground state.", "The crystal lies 33 meV per atom above another structure of this formula, a measured one (COD 1525401) in space group C2/c."]}, "run_times": {"this_property": ["r²SCAN DFPT Γ-point phonons, permittivity and Born charges with their ground state (12 atoms, 60 k-points, further k-points of its own for the field's response): 33 s on 16 vCPUs (Intel Xeon).", "r²SCAN DFPT Γ-point phonons with their ground state (12 atoms, 216 k-points): 54 s on 16 vCPUs (Intel Xeon).", "Together these used 23 vCPU-minutes."]}}